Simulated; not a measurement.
{"property": "migration barrier, by several methods", "host": "SrTiO3", "host_structure": "tetragonal", "defect": "interstitial Mo", "charge": 6, "unpaired_electrons": 0, "definition": "The highest point of the lowest path that was found on which the guest can travel without end in at least one direction, counted from the defect's lowest form (a form is a relaxed local minimum), at a fixed charge and spin. As for diffusion in equilibrium, the path needn't pass through that form, though a guest that starts there has to get out of it first. The guest may take a host atom's site while that atom stays beside it (within 3.3 Å for the lowest form, unless the path has a lower one, and about 4.7 Å on the way, or 0.3 Å more in the larger cell). It leaves out the energy to form the defect, and any trapping at others. That path is r²SCAN's, for travel in all three dimensions, to within about 0.05 eV. A rough first look in r²SCAN tried the charges +6, +5, +4, +3 and +2. This one was taken as the lowest of those over part of the gap. It needn't be the stable one at a given Fermi level.", "in_every_method": "The structures are r²SCAN's, in fixed supercells on the host's r²SCAN lattice, and the other methods' values are at those. A method shares the doubts of those that it builds on. There is no zero-point, thermal or spin–orbit term, and the two functionals have no added dispersion term. The values are for supercells with no spin polarisation, and a state with opposite moments on two parts of the defect can be lower. A charged cell has a uniform background, and no correction, which would nearly cancel in a barrier.", "check_against_measurements": "The only measured barriers of interstitials in oxides were of H, Li and He in TiO₂, SnO₂ and In₂O₃. The methods agreed far better with each other than with those. The search can miss a lower form or path, which no later method would mend, and a measured barrier can include trapping or be along a harder direction.", "methods": [{"method": "r²SCAN", "program": "dft", "how": "Plane-wave PAW DFT, on the host's r²SCAN lattice, with the supercell fixed and all atoms free. Forms were relaxed from many starts and joined by climbing-image elastic bands, in r²SCAN at 420 eV, in 80 sites with one mean-value k-point. The search then went on from its low forms and hops in 270 sites with one mean-value k-point. In all it took 182 relaxations and 180 bands in r²SCAN. r²SCAN's barrier is from single points on the deciding structures, at 520 eV with 2×2×2 k-points. Those runs were made earlier, and aren't among the times below.", "known_error": "It missed 5 measured barriers in oxides by 0.42 eV on average (at worst 1.16 too low).", "doubts": ["Some of these results are doubtful; see the notes after them."], "barrier_eV": 3.28, "notes_on_the_results": {"doubts": ["In r²SCAN a form with the displaced host atom further from the guest, or the host further rearranged, lies up to 0.1 eV below the lowest compact form. It isn't the zero here, so the barrier may be too low by that much, or the defect may break up before it travels."]}}, {"method": "HSE06", "program": "dft", "how": "r²SCAN's value, plus the change from r²SCAN to HSE06 in self-consistent single points, in 80 sites at 520 eV with one mean-value k-point.", "known_error": "It missed 5 measured barriers in oxides by 0.44 eV on average (at worst 1.17 too low).", "barrier_eV": 3.2}, {"method": "RPA+ on r²SCAN's orbitals", "program": "dft", "how": "r²SCAN's value, plus the change from r²SCAN to exact exchange with random-phase correlation and a local short-range correction, evaluated once on r²SCAN's orbitals. That is for the whole cell of 80 sites at 500 eV, without the cores' correlation, at the one k-point (½, ½, 0).", "known_error": "It missed 5 measured barriers in oxides by 0.47 eV on average (at worst 1.16 too low). Another k-point moved its change by up to 0.24 eV in a test with a small gap, and by 0.03 or less in four others.", "barrier_eV": 3.21, "each_run_with_its_scf": ["17.2 minutes on 32 vCPUs, with 21 GiB", "16.2 minutes on 32 vCPUs, with 21 GiB"]}, {"method": "RPA+ on HSE06's orbitals", "program": "dft", "how": "HSE06's value, plus the change from HSE06 to exact exchange with random-phase correlation and a local short-range correction, evaluated once on HSE06's orbitals. That is for the whole cell of 80 sites at 500 eV, without the cores' correlation, at the one k-point (½, ½, 0).", "known_error": "It missed 5 measured barriers in oxides by 0.47 eV on average (at worst 1.16 too low). Other k-points moved its change by up to 0.05 eV in five hops in Si and Ge.", "barrier_eV": 3.27, "each_run_with_its_scf": ["21.9 minutes on 32 vCPUs, with 29 GiB", "21.4 minutes on 32 vCPUs, with 29 GiB"]}, {"method": "CCSD(T) embedded in RPA+", "program": "dft", "how": "The value in RPA+ on HSE06's orbitals, plus the change when coupled cluster with singles, doubles and perturbative triples replaces it for a region around the defect, in the same cell and at the same k-point. It keeps about 8 to 11 virtual natural orbitals for each occupied one, with an MP2 correction for more. The rest of the crystal stays in RPA+.", "known_error": "It missed 5 measured barriers in oxides by 0.46 eV on average (at worst 1.13 too low). A larger region or more virtual orbitals moved it by up to 0.03 eV in five simple closed-shell hops.", "why_null": "It wasn't run, since a region of whole shells, with all the nearest neighbours of the atoms that change, would have over about 48 occupied orbitals, the limit that was set for these machines' memory.", "barrier_eV": null}], "structures": {"about": "r²SCAN's places in the smaller cell, in Å, of the atoms near the change, at the minimum and then at the saddle, where like atoms are paired by nearness. The saddle needn't lie beside the minimum, so the arrows needn't show a single hop, and an atom's periodic image may be nearer to the guest than the place that is shown.", "unit_cell_ang": [[5.518, 0.0, 0.0], [0.0, 5.518, 0.0], [0.0, 0.0, 7.827]], "supercell_ang": [[-11.036, 0.0, 0.0], [0.0, 11.036, 0.0], [5.518, -5.518, -7.827]], "atoms": ["Mo 0.00 0.00 0.00 → 2.30 0.48 -0.05", "O 0.02 -0.23 1.96 → 0.82 -0.11 1.42", "O 1.45 1.32 0.34 → 0.95 1.80 0.02", "Ti 3.21 0.35 -0.40 → -0.39 0.00 -0.10", "O 4.08 1.31 0.74 → 3.62 1.31 0.90", "O -1.13 -1.46 -0.04 → -1.38 -1.48 0.17", "O -1.27 1.31 0.10 → -1.68 1.23 0.24", "O 1.70 -1.05 -0.18 → 1.46 -1.01 -0.73", "O 0.05 0.10 -1.88 → -0.37 0.15 -1.97", "O 2.89 2.02 -1.54 → 2.84 1.74 -1.37", "O 4.11 -1.30 0.28 → 3.73 -0.99 0.02", "O 4.84 0.14 -1.57 → 5.33 0.03 -1.90", "Ti -0.06 -0.07 4.00 → -0.02 -0.04 4.10", "Ti 2.69 2.97 0.15 → 2.66 3.13 0.20", "Sr 2.64 -0.12 2.36 → 2.89 -0.22 2.64", "Sr -0.04 2.76 2.01 → -0.07 2.73 2.02", "Sr -0.02 2.76 -2.01 → -0.08 2.74 -2.00", "Sr 2.56 -0.18 -2.75 → 2.89 -0.27 -2.68", "Sr -0.04 -2.83 2.01 → 0.02 -2.77 2.01", "O 1.39 4.18 -0.19 → 1.46 4.40 -0.26", "Ti 5.78 -0.09 0.16 → 5.53 -0.06 0.00", "O 2.61 3.06 2.06 → 2.51 3.20 2.01", "Sr -2.70 -0.01 2.03 → -2.94 -0.06 2.01", "O 1.35 -1.41 4.11 → 1.31 -1.41 4.09", "O -1.39 1.31 3.84 → -1.41 1.28 3.61", "O -1.40 -1.45 4.09 → -1.42 -1.41 3.91", "O 1.36 1.37 3.93 → 1.34 1.38 3.91", "O 2.58 -2.75 2.05 → 2.66 -2.64 1.91", "Sr -2.74 0.02 -2.02 → -2.93 -0.04 -2.01", "Ti 2.74 -2.79 -0.06 → 2.72 -2.80 0.00", "O -1.36 4.12 0.08 → -1.38 4.08 0.01"]}, "run_times": ["r²SCAN single point, in the DFT code, 2 runs (81 atoms): 10 to 12 s each on 16 vCPUs (AMD EPYC).", "HSE06 single point, in the DFT code, 2 runs (81 atoms): 45 to 46 s each on 16 vCPUs (AMD EPYC).", "RPA+ single point on r²SCAN's orbitals, in the DFT code, 2 runs (81 atoms): 971 to 1,036 s each on 32 vCPUs (AMD EPYC).", "RPA+ single point on HSE06's orbitals, in the DFT code, 2 runs (81 atoms): 1,287 to 1,313 s each on 32 vCPUs (AMD EPYC)."]}